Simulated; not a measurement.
{"material": "amorphous SiO₂/largely crystalline HfO₂ with an oxide layer of 50% Be and 50% Y", "family": "dipole layers between amorphous silica and largely crystalline hafnia", "design": {"dopant": "Be", "codopant": "Y", "share": 50}, "added_cations_1e14_per_cm2": {"Be": 3.63, "Y": 3.63}, "method": "Learned potentials made this structure. NEP89 quenched the two films, and PET-MAD relaxed them, and then, with every mass set to 25 u, melted the middle of the stack at 5000 K, held it at 3200 K for 4.5 ps, cooled it to 1400 K in 9 ps and then to 100 K, and relaxed it. r²SCAN at 500 eV (PAW, Γ point, dipole correction) then relaxed it for up to 12 steps, towards 0.12 eV/Å. Atoms tagged 0 stayed where the potentials put them, and those tagged 2 moved as one body. The undoped stacks' and crystalline oxides' values were calculated beforehand in the DFT code, with the same PAW files. A threshold shift is the vacuum step of a blank, which is the same stack with a layer of HfO₂, less this stack's.", "check_against_measurements": "This method missed its check: for six elements, differences between mean shifts were 0.32 V off, where 0.25 was allowed and predicting no change gives 0.44. That supports a large change's direction, and not its size. The other quantities are unchecked. No measured shift was compared for Be. Measured with Y alone, in other stacks: −0.14 V for 0.1 nm of its oxide, and −0.22 V for 0.7 nm (Zheng et al., IEEE Transactions on Electron Devices, 2022).", "limits": "There is no silicon channel, gate metal or fixed charge, and the layer was put at the interface by hand. The potentials have no explicit long-range electrostatics. PET-MAD's energies favour large dipoles more than r²SCAN's do, so it probably exaggerates differences between layers. The slab's free faces can set its gap. The melt's height is fixed by an assumed volume for each oxide, which the added thickness mostly repeats.", "note": "This is one small glass. Its step scatters from glass to glass by 0.6 to 1.2 V, depending on the layer, so only the mean of many is a prediction. A state's shares are as the DFT code divides it among the atoms, and another division would give other shares.", "zero_of_the_shifts": "The blank only adds HfO₂ to HfO₂, which should shift nothing, yet its vacuum step lies 0.26 ± 0.05 V from that of the stack with no layer, for an unknown cause. So the zero of these shifts is unsure by about that much, and those from the blank were mostly more negative than the measured ones. This layer's mean shift is negative from the blank and positive from the stack with no layer, so the calculation doesn't show which way it moves a threshold.", "threshold_shift_of_all_cells_V": {"mean": -0.148, "standard_error": 0.07, "cells": 128, "mean_from_the_stack_with_no_layer": 0.117}, "r2SCAN": {"vacuum_step_hafnia_less_silica_eV": -1.896, "slab_gap_eV": 3.814, "highest_filled_state_shares": {"O": 0.94, "Si": 0.03, "Hf": 0.02, "Be": 0.0, "Y": 0.01}, "lowest_empty_state_shares": {"O": 0.39, "Si": 0.0, "Hf": 0.6, "Be": 0.0, "Y": 0.0}, "threshold_shift_V": 0.216, "largest_force_left_eV_per_angstrom": 0.118, "dopants": {"Be": {"effective_coordination_number": 2.88, "oxygen_bond_angstrom": 1.559, "share_of_its_oxygens_on_Si": 0.33, "share_of_its_oxygens_on_Hf": 0.67}, "Y": {"effective_coordination_number": 5.16, "oxygen_bond_angstrom": 2.273, "share_of_its_oxygens_on_Si": 0.57, "share_of_its_oxygens_on_Hf": 0.52}}, "Si_O_Si_bridges": 42, "oxygens_on_one_Si": 12, "O_O_bonds": 0}, "structure_from_the_learned_potentials": {"cell_angstrom": [10.5, 10.5, 28.0], "elements": "O O Si O O Si O Si Si O O O Si O O O O O O O O O O Si O O O O O Si Si O Si Si O O O O Si O O O O Si Si O Si Si Si O O Si Si O Si O O O Si O O O Si O Si O O Si O O O Si O O Hf O O O Hf O Hf O O O O O O Hf O O Hf O O O O O Hf O Hf O Hf O Hf O Hf Hf O Hf Hf Hf O Hf O O Hf O O Hf O Hf O Hf O O O O O O O O Hf Hf O Hf O O O O Hf O Hf O O O O O Be O O O O Y O O Y Be Be O Y Y O Be", "tags": "101110010000011110111100011001100101111000100010100000101101001000011010121221211211122112111121122211222212222121212122112212211112111222211212111111111111111111", "positions_angstrom": [[8.062, 6.259, 13.212], [4.267, 9.809, 8.667], [2.554, 2.821, 10.45], [1.055, 4.861, 13.955], [10.443, 1.162, 14.348], [1.011, 0.326, 6.62], [6.202, 9.382, 6.746], [9.331, 1.846, 15.311], [4.406, 6.244, 7.088], [1.91, 1.123, 5.518], [3.037, 5.492, 7.479], [6.726, 3.792, 5.059], [10.164, 8.204, 6.507], [1.208, 6.762, 9.882], [8.268, 0.622, 15.46], [2.423, 1.284, 15.299], [8.307, 2.79, 11.527], [7.624, 4.59, 7.477], [2.254, 9.459, 10.446], [5.308, 9.365, 11.303], [1.582, 3.012, 11.796], [2.66, 1.346, 9.82], [8.337, 10.475, 7.737], [10.288, 6.881, 9.048], [7.386, 8.302, 8.785], [2.062, 3.854, 9.278], [7.915, 9.203, 11.218], [5.408, 3.419, 7.34], [9.9, 5.67, 8.042], [1.536, 9.465, 11.935], [6.651, 10.254, 11.456], [10.489, 1.35, 7.325], [3.357, 1.663, 6.045], [2.302, 6.852, 11.09], [8.288, 2.269, 6.405], [2.404, 5.418, 11.799], [3.841, 7.23, 10.73], [4.03, 3.081, 11.079], [7.766, 7.853, 10.274], [9.252, 4.658, 5.555], [2.946, 2.609, 7.326], [0.332, 9.541, 5.894], [6.492, 7.05, 10.828], [2.288, 4.052, 7.654], [7.985, 3.82, 6.087], [8.599, 2.178, 9.041], [7.53, 2.399, 10.217], [4.647, 9.438, 7.126], [2.792, 10.354, 9.211], [0.233, 6.815, 5.872], [1.908, 10.267, 7.844], [6.268, 4.406, 8.33], [8.918, 1.454, 7.643], [4.84, 5.424, 5.722], [4.7, 3.544, 12.482], [10.433, 8.205, 8.121], [2.096, 10.429, 13.079], [6.552, 3.642, 9.716], [7.622, 9.087, 7.4], [9.132, 7.002, 10.188], [4.16, 0.255, 6.273], [5.475, 5.844, 8.297], [1.978, 4.24, 12.82], [4.175, 7.852, 6.879], [10.364, 5.351, 6.51], [8.543, 8.26, 6.347], [1.026, 4.237, 6.653], [5.173, 7.722, 11.523], [6.946, 0.184, 13.002], [4.233, 2.712, 5.129], [6.659, 1.014, 10.443], [5.255, 3.833, 5.744], [1.86, 7.844, 12.354], [6.619, 0.751, 22.881], [9.386, 2.575, 18.79], [6.622, 4.251, 22.891], [1.367, 0.749, 22.882], [3.09, 9.076, 16.924], [2.663, 9.492, 22.513], [8.346, 6.159, 16.221], [9.519, 7.788, 16.324], [9.389, 2.499, 21.122], [7.955, 8.486, 14.819], [7.959, 1.029, 18.718], [10.387, 0.822, 19.32], [9.06, 7.751, 22.934], [6.667, 5.998, 20.929], [7.787, 4.26, 16.275], [7.644, 3.828, 18.415], [6.664, 9.501, 20.924], [6.224, 2.038, 18.321], [4.944, 0.832, 19.436], [2.616, 7.301, 18.673], [5.17, 8.302, 19.032], [6.668, 2.507, 20.927], [5.665, 8.04, 16.003], [1.253, 5.813, 18.662], [1.415, 5.995, 20.929], [2.666, 2.495, 22.515], [6.619, 7.752, 22.883], [4.445, 7.272, 17.409], [0.57, 6.478, 16.852], [7.915, 9.498, 22.508], [4.135, 9.494, 21.122], [0.001, 0.749, 21.408], [7.916, 2.497, 22.512], [6.34, 2.835, 16.484], [7.916, 5.998, 22.514], [2.664, 5.993, 22.517], [0.001, 7.748, 21.408], [3.809, 7.745, 22.939], [6.775, 9.768, 15.924], [3.814, 4.243, 22.941], [6.346, 4.92, 14.97], [5.25, 7.745, 21.412], [3.435, 3.84, 13.573], [4.138, 5.995, 21.129], [1.773, 9.211, 18.54], [1.367, 7.745, 22.884], [0.004, 4.248, 21.412], [5.182, 3.691, 19.27], [9.177, 9.7, 18.858], [9.06, 0.745, 22.933], [9.387, 9.499, 21.116], [5.237, 0.326, 15.009], [3.808, 0.74, 22.935], [1.418, 2.505, 20.928], [5.743, 0.01, 17.486], [10.372, 4.272, 19.281], [9.633, 2.529, 16.811], [6.688, 6.878, 14.368], [5.255, 4.247, 21.416], [5.25, 7.49, 13.124], [3.191, 2.477, 19.111], [4.104, 2.322, 17.322], [4.14, 2.498, 21.128], [1.414, 9.496, 20.925], [9.063, 4.246, 22.935], [5.249, 0.745, 21.409], [0.054, 8.251, 14.726], [3.691, 0.476, 16.426], [1.371, 4.248, 22.89], [3.427, 6.082, 15.974], [9.388, 5.998, 21.125], [8.619, 3.213, 14.711], [2.418, 4.201, 18.518], [5.365, 9.82, 18.86], [5.586, 2.442, 13.282], [8.069, 8.9, 17.448], [5.63, 4.799, 12.294], [0.11, 9.458, 17.409], [1.69, 6.76, 14.75], [10.464, 9.62, 11.801], [2.498, 0.647, 18.459], [7.598, 4.202, 12.898], [1.52, 0.845, 14.16], [5.838, 1.03, 13.758], [10.478, 7.939, 19.317], [9.214, 9.773, 13.446], [4.465, 4.125, 15.866], [5.607, 5.584, 17.575], [6.205, 4.712, 18.656]]}, "structure_after_r2SCAN": {"cell_angstrom": [10.5, 10.5, 28.0], "elements": "O O Si O O Si O Si Si O O O Si O O O O O O O O O O Si O O O O O Si Si O Si Si O O O O Si O O O O Si Si O Si Si Si O O Si Si O Si O O O Si O O O Si O Si O O Si O O O Si O O Hf O O O Hf O Hf O O O O O O Hf O O Hf O O O O O Hf O Hf O Hf O Hf O Hf Hf O Hf Hf Hf O Hf O O Hf O O Hf O Hf O Hf O O O O O O O O Hf Hf O Hf O O O O Hf O Hf O O O O O Be O O O O Y O O Y Be Be O Y Y O Be", "tags": "101110010000011110111100011001100101111000100010100000101101001000011010121221211211122112111121122211222212222121212122112212211112111222211212111111111111111111", "positions_angstrom": [[7.93, 6.374, 13.075], [4.267, 9.809, 8.667], [2.423, 2.814, 10.402], [0.876, 4.725, 13.97], [10.212, 1.334, 14.108], [1.011, 0.326, 6.62], [6.202, 9.382, 6.746], [9.088, 2.054, 15.032], [4.406, 6.244, 7.088], [1.91, 1.123, 5.518], [3.037, 5.492, 7.479], [6.726, 3.792, 5.059], [10.164, 8.204, 6.507], [1.191, 6.734, 9.859], [8.017, 0.851, 15.22], [2.147, 1.515, 15.067], [8.221, 2.699, 11.551], [7.624, 4.59, 7.477], [2.242, 9.436, 10.406], [5.212, 9.316, 11.115], [1.457, 3.004, 11.746], [2.596, 1.334, 9.814], [8.337, 10.475, 7.737], [10.288, 6.881, 9.048], [7.386, 8.302, 8.785], [1.935, 3.848, 9.243], [7.811, 9.208, 11.21], [5.408, 3.419, 7.34], [9.9, 5.67, 8.042], [1.416, 9.494, 11.827], [6.507, 10.241, 11.333], [10.489, 1.35, 7.325], [3.357, 1.663, 6.045], [2.232, 6.855, 11.089], [8.288, 2.269, 6.405], [2.205, 5.476, 11.903], [3.765, 7.146, 10.685], [3.89, 3.171, 10.965], [7.744, 7.845, 10.269], [9.252, 4.658, 5.555], [2.946, 2.609, 7.326], [0.332, 9.541, 5.894], [6.452, 7.027, 10.762], [2.288, 4.052, 7.654], [7.985, 3.82, 6.087], [8.599, 2.178, 9.041], [7.501, 2.356, 10.194], [4.647, 9.438, 7.126], [2.79, 10.35, 9.197], [0.233, 6.815, 5.872], [1.908, 10.267, 7.844], [6.268, 4.406, 8.33], [8.918, 1.454, 7.643], [4.84, 5.424, 5.722], [4.551, 3.673, 12.344], [10.433, 8.205, 8.121], [1.88, 10.515, 12.96], [6.566, 3.665, 9.737], [7.622, 9.087, 7.4], [9.118, 7.002, 10.185], [4.16, 0.255, 6.273], [5.475, 5.844, 8.297], [1.823, 4.196, 12.814], [4.175, 7.852, 6.879], [10.364, 5.351, 6.51], [8.543, 8.26, 6.347], [1.026, 4.237, 6.653], [5.106, 7.684, 11.425], [6.715, 0.224, 12.87], [4.233, 2.712, 5.129], [6.585, 0.988, 10.305], [5.255, 3.833, 5.744], [1.759, 7.897, 12.3], [6.291, 1.005, 22.6], [9.106, 2.815, 18.522], [6.294, 4.504, 22.61], [1.039, 1.003, 22.6], [2.836, 9.339, 16.692], [2.335, 9.745, 22.231], [8.044, 6.367, 16.013], [9.268, 7.999, 16.113], [9.061, 2.753, 20.841], [7.786, 8.689, 14.637], [7.681, 1.283, 18.49], [10.104, 1.069, 19.038], [8.732, 8.005, 22.652], [6.339, 6.251, 20.648], [7.578, 4.419, 16.01], [7.369, 4.073, 18.165], [6.336, 9.755, 20.643], [5.956, 2.274, 18.076], [4.634, 1.072, 19.154], [2.296, 7.552, 18.411], [4.848, 8.556, 18.782], [6.34, 2.761, 20.646], [5.424, 8.272, 15.769], [0.985, 6.02, 18.392], [1.087, 6.249, 20.648], [2.338, 2.749, 22.234], [6.291, 8.006, 22.601], [4.147, 7.541, 17.139], [0.262, 6.633, 16.609], [7.587, 9.751, 22.226], [3.807, 9.747, 20.841], [-0.327, 1.003, 21.126], [7.588, 2.751, 22.23], [6.113, 3.042, 16.246], [7.588, 6.252, 22.233], [2.336, 6.247, 22.236], [-0.327, 8.002, 21.127], [3.481, 7.999, 22.658], [6.527, 9.99, 15.65], [3.486, 4.497, 22.66], [6.118, 5.076, 14.758], [4.922, 7.999, 21.13], [3.325, 3.849, 13.494], [3.81, 6.249, 20.847], [1.493, 9.468, 18.269], [1.039, 7.999, 22.603], [-0.324, 4.502, 21.131], [4.893, 3.946, 18.993], [8.895, 9.945, 18.582], [8.732, 0.999, 22.651], [9.059, 9.753, 20.835], [4.974, 0.573, 14.763], [3.48, 0.994, 22.654], [1.09, 2.759, 20.647], [5.514, 0.242, 17.23], [10.084, 4.516, 19.007], [9.349, 2.761, 16.541], [6.592, 7.016, 14.273], [4.927, 4.501, 21.134], [5.145, 7.586, 13.028], [2.91, 2.702, 18.828], [3.855, 2.548, 17.058], [3.812, 2.752, 20.847], [1.086, 9.75, 20.644], [8.735, 4.5, 22.654], [4.921, 0.999, 21.128], [-0.164, 8.392, 14.509], [3.444, 0.721, 16.155], [1.043, 4.502, 22.608], [3.122, 6.331, 15.744], [9.06, 6.252, 20.844], [8.392, 3.413, 14.418], [2.157, 4.433, 18.22], [5.095, 10.062, 18.588], [5.567, 2.609, 13.009], [7.79, 9.133, 17.204], [5.374, 4.991, 12.118], [-0.161, 9.69, 17.124], [1.367, 6.789, 14.504], [10.355, 9.615, 11.594], [2.196, 0.904, 18.204], [7.376, 4.365, 12.584], [1.272, 1.016, 13.946], [5.679, 1.204, 13.535], [10.143, 8.206, 19.039], [9.084, 9.906, 13.223], [4.215, 4.4, 15.724], [5.283, 5.84, 17.337], [5.929, 4.961, 18.387]]}, "run_times": ["melt and quench of 2 cells with the learned potential PET-MAD, 64 runs (162 atoms): 2,547 to 5,842 s each on 4 vCPUs (AMD EPYC, Intel Xeon).", "r²SCAN relaxation, 128 runs (162 atoms): 96 to 943 s each on 16 vCPUs (AMD EPYC, Intel Xeon).", "HSE06 single point, 4 runs (162 atoms): 410 to 901 s each on 16 vCPUs (AMD EPYC, Intel Xeon)."]}